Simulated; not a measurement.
{"formula": "ZrV2Ru5B2", "space_group": "P4/mbm", "property": "electric field gradients and quadrupole couplings", "method": {"name": "r²SCAN", "program": "dft", "known_error": "In our tests on 74 crystals, none a known magnet or with a U, 83 quadrupole couplings lay typically 10% from the measured ones, but small ones can be far off, and in four salts with nearly degenerate d orbitals Fe's Mössbauer splittings were mostly 1.6 to 3 times too large."}, "notes": ["The gradients are for atoms at rest. Vzz is the tensor's principal value of largest size. A coupling is the size of eQVzz/h, for the isotope's tabulated quadrupole moment Q (Stone, IAEA, INDC(NDS)-0833, 2021). A site's number counts its element's sites in the structure's order.", "The remaining notes are on the crystal's structure and ground state.", "r²SCAN can give a metal moments that are too large, or that the real one lacks, and can choose the wrong order."], "caution": "Some of these results are doubtful; see the notes after them.", "values": {"sites": {"Zr": {"Vzz_1e21_V_per_m2": 1.14, "asymmetry": 0.15, "isotope": "91Zr", "quadrupole_coupling_size_MHz": 4.85, "highest_NQR_line_MHz": 1.45}, "V": {"Vzz_1e21_V_per_m2": -1.33, "asymmetry": 0.91, "isotope": "51V", "quadrupole_coupling_size_MHz": 1.68, "highest_NQR_line_MHz": 0.328}, "Ru1": {"Vzz_1e21_V_per_m2": -6.37, "asymmetry": 0.48, "isotope": "101Ru", "quadrupole_coupling_size_MHz": 70.9, "highest_NQR_line_MHz": 20.4}, "Ru2": {"Vzz_1e21_V_per_m2": -1.56, "asymmetry": 0.4, "isotope": "101Ru", "quadrupole_coupling_size_MHz": 17.3, "highest_NQR_line_MHz": 5.05}, "B": {"Vzz_1e21_V_per_m2": 0.16, "asymmetry": 0.18, "Vzz_axis": "at right angles to c", "isotope": "11B", "quadrupole_coupling_size_MHz": 0.157, "highest_NQR_line_MHz": 0.079}}}, "structure": {"cell": {"a": 9.303, "c": 2.991}, "sites": [["Zr", "2a", 0, 0, 0], ["V", "4g", 0.1768, 0.6768, 0], ["Ru", "2c", 0, 0.5, 0.5], ["Ru", "8j", 0.076, 0.2199, 0.5], ["B", "4g", 0.3785, 0.8785, 0]], "relaxed_in": "r²SCAN", "starting_structure": "a guess, made by putting other elements into a known structure and scaling its cell"}, "ground_state": {"method": "r²SCAN", "program": "dft", "energy_above_hull_meV_per_atom": 228, "magnetic_order": "antiferromagnetic", "kind_of_order_is_decided_in_this_method": false}, "notes_on_the_results": {"notes": ["By Löwdin's projections, B's p orbital along the axis of Vzz holds 0.89 electrons, and the two across it 0.86 each on average. These counts move charge from anions to cations, so they compare only between sites with like neighbours, and to about 0.03 electron. In our tests an imbalance of under 0.2 electron followed the gradient poorly.", "At Zr, V, Ru1 and Ru2, a coarser mesh of k-points may change the gradient by up to a quarter, or by 0.04 × 10²¹ V/m² where it is small.", "The gradients are those of the magnetic state, whose order, uneven filling of the orbitals or slight distortion can give a site a gradient or an asymmetry that the structure's symmetry forbids. Where it makes a site's atoms differ, the largest is given. Vzz runs from −1.56 to −1.40 at Ru2. An NQR line leaves out the hyperfine field of that order, which would split it.", "Where the asymmetry is near 1, Vzz's sign and axis say little.", "The remaining notes are on the crystal's structure and ground state.", "The magnetic order is undecided, since the lowest states are too close to rank with confidence."]}, "run_times": {"this_property": ["r²SCAN single point with electric field gradients, 2 runs (20 atoms, spin-polarised): 3.4 min (352 k-points) and 4.9 min (700 k-points) on 16 vCPUs (Intel Xeon).", "r²SCAN single point (20 atoms, 352 k-points, spin-polarised): 4.0 min on 16 vCPUs (Intel Xeon).", "Together these used 3.3 vCPU-hours."]}}